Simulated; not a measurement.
{"formula": "Tm2CdS4", "space_group": "Fd-3m", "property": "relaxed structure and ground state", "method": {"name": "revPBE+D3", "program": "our DFT code", "in_general": "The crystal is relaxed with density functional theory in our DFT code, a plane-wave PAW code, using revPBE+D3, with spin. That is revPBE, a GGA functional, with the D3(BJ) correction for dispersion forces. DFT starts from a learned potential's guess (PET-MAD or PET-OMat) where that lies near the starting structure, and from the starting structure too where the guess goes far. A few collinear magnetic orders are tried wherever a moment survives, and the relaxation keeps the starting symmetry unless such an order lowers it. All this is at 0 K, for perfectly ordered crystals, without zero-point energy, spin–orbit coupling or a Hubbard U.", "caveats": ["Tm's empty 4f level may really lie below the conduction band, and narrow the gap.", "Holding 4f in the core can leave false steps in formation energy against La and Lu, which keep it in the valence. We haven't measured them in revPBE+D3. A frozen 4f shell overstates the lanthanides' contraction. In our r²SCAN tests against measured cells, insulators' volumes were typically 2% too large with Pr or Nd and 1 to 2% too small with Dy to Tm, against 0.5% too large with Y, La or Lu.", "Our PAW files hold the 4f electrons of Tm in the core, as those of a trivalent ion, so its 4f moments and levels are left out unless a method treats that shell by name."]}, "notes": ["Tm is calculated as trivalent, with its 4f electrons held in the core, so their moment and levels are left out. Its PAW file is pslibrary's, regenerated by Quantum ESPRESSO 7.5's atomic code with an added f projector that was set by agreement with VASP."], "structure": {"origin_choice": 2, "cell": {"a": 11.024}, "sites": [["Tm", "16c", 0, 0, 0], ["Cd", "8b", 0.375, 0.375, 0.375], ["S", "32e", 0.2426, 0.2426, 0.2426]], "relaxed_in": "revPBE+D3", "starting_structure": "a calculated one from the Materials Project", "before_relaxation": {"space_group": "Fd-3m", "origin_choice": 2, "cell": {"a": 11.115}, "sites": [["Tm", "16c", 0, 0, 0], ["Cd", "8b", 0.375, 0.375, 0.375], ["S", "32e", 0.242, 0.242, 0.242]]}}, "values": {"volume_Å3_per_atom": 23.93, "density_g_per_cm3": 5.74, "formation_energy_eV_per_atom": -1.749, "band_gap_eV": 1.21, "least_direct_gap_eV": 1.21, "magnetic_order_without_4f_moments": "none"}, "notes_on_the_results": {"notes": ["Relaxed Tm₂CdS₄: space group Fd-3m, 14 atoms in the primitive cell, 23.93 Å³ per atom, 5.74 g/cm³", "Neighbours: Tm has 6 S at 2.68 Å [TmS₆ octahedron, angles 86 to 94°]. Cd has 4 S at 2.53 Å [CdS₄ tetrahedron]. S has 1 Cd at 2.53 Å and 3 Tm at 2.68 Å. The shortest Tm–Tm distance is 3.90 Å.", "Formation energy: −1.749 eV per atom, from hcp Tm (space group P6_3/mmc), hcp Cd (space group P6_3/mmc) and orthorhombic S₈ (space group Fddd).", "Holding 4f in the core can leave false steps in formation energy against La and Lu, which keep it in the valence. We haven't measured them in revPBE+D3. A frozen 4f shell overstates the lanthanides' contraction. In our r²SCAN tests against measured cells, insulators' volumes were typically 2% too large with Pr or Nd and 1 to 2% too small with Dy to Tm, against 0.5% too large with Y, La or Lu. Tm's empty 4f level may really lie below the conduction band, and narrow the gap.", "Magnetism: no moments survive from a start with parallel spins. Tm's 4f moment is left out, since its 4f electrons are held in the core.", "Band gap (revPBE+D3): 1.21 eV, direct, at Γ."]}, "run_times": {"this_calculation": ["The learned potential PET-OMat, first guess at the structure, which DFT may not use (14 atoms): 7 s on 4 vCPUs (AMD EPYC).", "Our DFT code, revPBE+D3 single point, 2 runs (14 atoms): 5 s (5×5×5 k-mesh) and 8 s (3×3×3 k-mesh, spin-polarised) on 4 vCPUs (AMD EPYC).", "Our DFT code, revPBE+D3 relaxation (14 atoms, 3×3×3 k-mesh, 7 steps): 20 s on 4 vCPUs (AMD EPYC).", "Our DFT code, revPBE+D3 single point with band energies, 2 runs (14 atoms, 3×3×3 k-mesh): 3 s (bands at 2 k-points) and 6 s (bands at 20 k-points) on 4 vCPUs (AMD EPYC).", "s-dftd3, D3 dispersion energies at several volumes (14 atoms): 1 s on 4 vCPUs (Intel Xeon).", "Together these used 3.3 vCPU-minutes."]}}